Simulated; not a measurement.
{"formula": "La3ONS2", "space_group": "C2/m", "property": "Seebeck coefficient against doping and temperature", "of": {"carriers": "electrons"}, "method": {"name": "Boltzmann equation at a constant relaxation time, on r²SCAN's bands with spin–orbit coupling", "program": "The DFT code and BoltzTraP2 26.3.1", "known_error": "In our only tests with gaps over 1 eV in r²SCAN, on three oxides and TiCoSb, whose gaps reach 2.2 eV, it fell short of all 14 measured coefficients, typically by a third. Our checks add no k-points between the lines that a note describes, so a value can occasionally be off by several times what they show, above all where many bands cross near an edge, as in a supercell."}, "notes": ["Each mass is that of one parabolic band with as many electrons and the same conductivity or Seebeck coefficient.", "The values without an axis are for grains of all orientations side by side. In so low a symmetry the axes are the conductivity's principal ones, which are found anew at each doping and temperature.", "While one sign of carrier conducts, the coefficient depends on how the relaxation time changes with energy, and not on its length. The second set of values has scattering in proportion to the density of states, which in doped crystals missed measurements by more, nearly always falling short, and sometimes had the wrong sign.", "The highest power factor is sought among the dopings of 10¹⁷ to 10²¹ per cm³ that give the coefficient the carriers' own sign, and leave the Fermi level within 0.5 eV of the gap.", "Doping only moves the Fermi level in the static crystal's bands, which is crude at 10²¹ per cm³. Phonon drag and polarons are left out, and whether the crystal can be so doped or so heated isn't calculated.", "The remaining notes are on the crystal's structure and ground state.", "The gap in r²SCAN is typically 20 to 30% too narrow, by our tests."], "structure": {"cell": {"a": 15.88, "b": 4.091, "c": 10.07, "beta": 97.78}, "sites": [["La", "4i", 0.0447, 0, 0.2696], ["La", "4i", 0.2014, 0, 0.6706], ["La", "4i", 0.3854, 0, 0.0481], ["O", "4i", 0.4663, 0, 0.8565], ["N", "4i", 0.1013, 0, 0.8105], ["S", "4i", 0.2108, 0, 0.1552], ["S", "4i", 0.369, 0, 0.5235]], "relaxed_in": "r²SCAN", "starting_structure": "a calculated one, made by putting other elements into a structure from the Materials Project or the Crystallography Open Database and relaxing it with the learned potential PET-OMat"}, "values": {"net_doping_per_cm3": [1e+18, 1e+19, 1e+20, 1e+21], "seebeck_coefficient_microvolt_per_K": {"300 K": [-537, -341, -163, -54], "600 K": [-642, -445, -254, -99], "900 K": [-700, -502, -307, -130]}, "seebeck_coefficient_with_scattering_by_density_of_states_microvolt_per_K": {"300 K": [-474, -278, -103, -12], "600 K": [-571, -373, -185, -49], "900 K": [-632, -434, -241, -83]}, "seebeck_coefficient_by_axis_microvolt_per_K": {"best conducting": {"300 K": [-546, -350, -175, -48], "600 K": [-650, -453, -260, -89], "900 K": [-698, -500, -304, -118]}, "second": {"300 K": [-521, -324, -141, -68], "600 K": [-618, -421, -231, -116], "900 K": [-692, -494, -301, -146]}, "third": {"300 K": [-510, -313, -127, -115], "600 K": [-627, -430, -246, -168], "900 K": [-728, -530, -341, -189]}}, "conductivity_over_relaxation_time_1e18_per_ohm_m_s": {"300 K": [0.025, 0.24, 2.3, 17], "600 K": [0.021, 0.21, 2.0, 16], "900 K": [0.018, 0.18, 1.7, 15]}, "conductivity_over_relaxation_time_by_axis_1e18_per_ohm_m_s": {"best conducting": {"300 K": [0.049, 0.49, 4.9, 43], "600 K": [0.046, 0.46, 4.5, 37], "900 K": [0.04, 0.4, 3.9, 32]}, "second": {"300 K": [0.016, 0.16, 1.4, 5.9], "600 K": [0.011, 0.11, 1.0, 6.9], "900 K": [0.0089, 0.089, 0.85, 6.9]}, "third": {"300 K": [0.0084, 0.082, 0.7, 2.8], "600 K": [0.0056, 0.055, 0.51, 4.1], "900 K": [0.005, 0.049, 0.48, 4.8]}}, "fermi_level_above_the_conduction_band_bottom_eV": {"300 K": [-0.09, -0.03, 0.04, 0.2], "600 K": [-0.25, -0.13, -0.01, 0.18], "900 K": [-0.44, -0.26, -0.08, 0.16]}, "conductivity_mass_in_electron_masses": {"300 K": [1.1, 1.2, 1.2, 1.6], "600 K": [1.4, 1.4, 1.4, 1.8], "900 K": [1.6, 1.6, 1.6, 1.9]}, "seebeck_mass_in_electron_masses": {"300 K": [1.4, 1.4, 1.5, 1.8], "600 K": [1.6, 1.6, 1.6, 1.8], "900 K": [1.6, 1.7, 1.7, 1.7]}, "highest_power_factor_over_relaxation_time_1e10_W_per_m_K2_s": {"300 K": 6.5, "600 K": 17, "900 K": 26}, "doping_at_that_power_factor_per_cm3": {"300 K": 2e+20, "600 K": 5e+20, "900 K": 6e+20}, "seebeck_coefficient_at_that_power_factor_microvolt_per_K": {"300 K": -117, "600 K": -141, "900 K": -163}, "gap_of_these_bands_eV": 2.27}, "ground_state": {"method": "r²SCAN", "program": "dft", "energy_above_hull_meV_per_atom": 4, "magnetic_order": "none"}, "notes_on_the_results": {"notes": ["The bands have a gap of 2.27 eV, against a gap of 2.28 eV without spin–orbit coupling. r²SCAN puts empty f bands too low and filled ones too high, so these results would be unreliable if the narrow f bands of La lay near a band edge, which this calculation doesn't tell.", "Within 0.3 eV of their bottom, the conduction bands have minima at the zone-boundary point k = (1, 0, 0) (one valley) and at a point near k = (1, 0.4, 0) (2 valleys, 0.20 eV higher). Here k is in the reciprocal axes of the conventional cell. Valleys with a barrier of under 15 meV between them count as one. Where two bands cross, the interpolation can make the crossing look like a valley.", "The sums count the calculated bands' states within 1.2 eV of the band edges, with BoltzTraP2's limit on the Fermi function's argument (fd._FD_XMAX) set to 60. For the second set, our script finds the mean squared velocity at each energy in bins of 0.005 meV, on up to eight randomly shifted k-meshes.", "BoltzTraP2 interpolated the bands from 430 k-points that symmetry leaves distinct, and misses further points near the edges by about 1 meV. The crystal's lattice planes lie up to 10.0 Å apart, so each k-point near a band edge was put on a line of 12 across the zone, at right angles to those planes. As a check, the sums were repeated with lines of half as many, and with a Fourier series that is smoother from one line to the next, each time with other random shifts. That changes the given tables of Seebeck coefficients and conductivities by 1% or less, with a coefficient's size taken as at least 86 μV/K and at most 500."]}, "run_times": {"this_property": ["r²SCAN+SOC single point with band energies, 2 runs (14 atoms, 36 k-points): 30 s (bands at 36 k-points) and 88 s (bands at 144 k-points) on 16 vCPUs (AMD EPYC).", "r²SCAN+SOC single point with band energies, 2 runs (14 atoms, 36 k-points, bands at 142 k-points): 3.4 to 3.5 min each on 16 vCPUs (Intel Xeon).", "BoltzTraP2, band interpolation and Boltzmann transport, 3 runs (14 atoms, 14 bands): from 10 s (220 irreducible k-points) to 12 s (430 irreducible k-points) on 4 vCPUs (AMD EPYC), summing to 33 s.", "BoltzTraP2, band interpolation and search for valleys (14 atoms, 14 bands, 152 irreducible k-points): 2 s on 4 vCPUs (AMD EPYC).", "Together these used 2.4 vCPU-hours."]}}